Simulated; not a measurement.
{"formula": "Ni2InO4", "space_group": "Fd-3m", "property": "orbital make-up of the electronic states", "method": {"name": "r²SCAN+U (U = 2.4 eV on Ni), with Löwdin's projections of the states", "program": "our DFT code", "known_error": "In our tests on eleven compounds of Cr to Ni, VASP's U, which acts on other orbitals than our DFT code's, gave the d states 1 to 9 points more of the valence edge, in one made the lowest empty state another band's, and moved the d states' centre up by up to 0.4 eV and the anion's p down by up to 0.6 in the five where those were compared, while another choice of orbitals often changes a share by 10 to 60% of itself."}, "notes": ["Our DFT code projects the states on free atoms' orbitals, made orthogonal by Löwdin's method, and our own script averages over energy, so counts and shares are approximate.", "A shell's centre is the mean energy of the middle 80% of its filled states, over all its element's atoms, and its marks are the means around their 10% and 90% points. Its count includes its share of the bonds, so a formally empty shell has one too.", "What a shell has below the lowest energy that is counted, as in the 2s bands of N, O and F, is left out, so its count can be short.", "Energies are from the Fermi level, and states are counted down to −12 eV, or −17 for In 5s. A shell may have gaps between its marks, so its centre is a mean and needn't be a level. Weight in a distant band can pull a mark far out, and the centre too.", "The U lowers the filled states of the shell that it acts on and raises the empty ones, so these figures depend on its size.", "Densities of states are of both spins, and are converged to about 5%, except beside narrow peaks and in dips. Those at the Fermi level are averaged over about 0.1 eV, so beside a steep edge they take in its tail.", "The rest of the states lies in shells that aren't named, such as most elements' outer s, or in no orbital, as between the atoms. Most metals' empty p shells aren't projected on, so their neighbours' counts and shares take in part of that weight.", "These states are calculated without spin–orbit coupling, which would split In 5p.", "The remaining notes are on the crystal's structure and ground state.", "r²SCAN+U can choose the wrong magnetic order, or give one to a crystal that really has none."], "caution": "The crystal's structure or ground state is in some doubt; see the notes after the results.", "values": {"filled_shells": {"Ni 3d": {"electrons_per_atom": 8.1, "centre_eV": -3.05, "lower_mark_eV": -5.6, "upper_mark_eV": -1.3}, "In 5s": {"electrons_per_atom": 0.6, "centre_eV": -5.52, "lower_mark_eV": -7.1, "upper_mark_eV": -2.4}, "In 5p": {"electrons_per_atom": 0.7, "centre_eV": -4.08, "lower_mark_eV": -6.2, "upper_mark_eV": -1.3}, "O 2p": {"electrons_per_atom": 5.0, "centre_eV": -3.47, "lower_mark_eV": -5.9, "upper_mark_eV": -1.1}}, "states_at_the_fermi_level_per_eV_per_atom": 0.41, "mean_states_per_eV_per_atom_in_ranges_from_the_fermi_level": {"−1.5 to 0 eV": 0.51, "−0.3 to 0 eV": 0.28, "0 to 0.3 eV": 0.45, "0 to 1.5 eV": 0.095}, "shares_at_the_fermi_level_percent": {"O 2p": 69, "Ni 3d": 29, "the rest": 2}, "states_at_the_fermi_level_per_eV_per_atom_of_its_element": {"Ni 3d": 0.41, "In 5s": 0.004, "In 5p": 0.009, "O 2p": 0.5}}, "structure": {"origin_choice": 2, "cell": {"a": 8.528}, "sites": [["Ni", "16c", 0, 0, 0], ["In", "8b", 0.375, 0.375, 0.375], ["O", "32e", 0.2357, 0.2357, 0.2357]], "relaxed_in": "r²SCAN+U (U = 2.4 eV on Ni)", "starting_structure": "a calculated one from the Open Quantum Materials Database"}, "ground_state": {"method": "r²SCAN+U", "program": "our DFT code", "energy_above_hull_meV_per_atom": 63, "magnetic_order": "ferromagnetic"}, "notes_on_the_results": {"notes": ["Within 1.5 eV of the Fermi level the density of states, per eV and atom and averaged over about 0.1 eV, is highest (1.64) at the lower end of that range. Within 1.5 eV of the Fermi level it is lowest (0.000) at +1.05 eV.", "The remaining notes are on the crystal's structure and ground state.", "The electrons with a U may settle in several states, and this is the lowest that a search found in this cell.", "The crystal comes out as a metal with its U, which suits insulators: a U favours moments, and an order of charges or orbitals that would open a gap can be missed."]}, "run_times": {"this_property": ["Our DFT code, r²SCAN+U single point with density of states (14 atoms, 7×7×7 k-mesh, 13×13×13 k-mesh for the density of states, spin-polarised): 19 s on 16 vCPUs (AMD EPYC)."]}}